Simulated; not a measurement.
{"formula": "C18H12ClCu2N4O2", "space_group": "Ama2", "property": "Bader charges", "method": {"name": "r²SCAN+rVV10, with Bader's analysis of the density", "program": "our DFT code", "known_error": "In our tests on over 100 crystals, our DFT code's and VASP's mean charges of an element differed by 0.01 e in the median, and by about 0.3 e at most, in perchlorates, where our DFT code's match a calculation with all the electrons."}, "notes": ["Sites are numbered by element in the order of the structure's list, and are given only where an element's atoms differ by 0.05 e or more.", "A Bader charge is not an oxidation state: in a salt it's usually smaller, and in an alloy it also counts how the atoms share the space.", "Our own script averages the atoms' charges, and gives any maximum of the density on a bond between two like atoms of a non-metal or metalloid to those atoms.", "The remaining notes are on the crystal's structure and ground state.", "r²SCAN binds monovalent Cu in oxides too weakly against divalent Cu and the metal, by about 0.1 eV for each Cu atom in our test against measurement. So it makes Cu₂O unstable against CuO and Cu, though the real one is stable. r²SCAN binds monovalent Cu in halides too weakly against divalent Cu and the metal, by 0.3 to 0.5 eV for each Cu atom in our tests against measurement. So it makes the real CuCl, CuBr and CuI unstable, and halides with less Cu too stable.", "Without a U, the gap in r²SCAN+rVV10 of a compound with moments on an open d shell can be several times too narrow.", "r²SCAN+rVV10 can choose the wrong magnetic order, or give one to a crystal that really has none."], "caution": "The crystal's structure or ground state is in some doubt; see the notes after the results.", "structure": {"cell": {"a": 13.205, "b": 10.076, "c": 11.764}, "sites": [["Cu", "4a", 0, 0, -0.002], ["Cu", "4b", 0.25, 0.0781, 0.3025], ["C", "8c", 0.011, 0.3082, 0.9889], ["C", "8c", 0.0315, 0.225, 0.5934], ["C", "8c", 0.0523, 0.1474, 0.4031], ["C", "8c", 0.1354, 0.2161, 0.6083], ["C", "8c", 0.145, 0.4428, 0.2942], ["C", "8c", 0.1941, 0.0363, 0.0848], ["C", "8c", 0.1945, 0.1767, 0.5164], ["C", "8c", 0.1964, 0.4776, 0.3938], ["C", "8c", 0.1972, 0.4104, 0.1965], ["O", "8c", 0.1501, 0.062, 0.1791], ["N", "8c", 0.1423, 0.0078, 0.9914], ["N", "8c", 0.1524, 0.141, 0.4165], ["H", "8c", 0.0167, 0.2406, 0.1619], ["H", "8c", 0.0233, 0.1168, 0.3209], ["H", "8c", 0.0628, 0.4404, 0.2963], ["H", "8c", 0.0916, 0.3016, 0.9716], ["H", "8c", 0.1573, 0.3861, 0.1191], ["H", "8c", 0.17, 0.2433, 0.6888], ["Cl", "4b", 0.25, 0.3402, 0.8668]], "relaxed_in": "r²SCAN+rVV10", "starting_structure": "a measured one from the Crystallography Open Database"}, "values": {"mean_charges_e": {"Cu": 0.91, "C": 0.31, "O": -1.21, "N": -1.32, "H": 0.1, "Cl": -0.75}, "charges_of_unlike_sites_e": {"Cu1": 0.65, "Cu2": 1.17, "C1": -0.04, "C2": -0.04, "C3": 0.53, "C4": -0.01, "C5": -0.03, "C6": 1.42, "C7": 0.51, "C8": 0.44, "C9": -0.02, "H1": 0.09, "H2": 0.11, "H3": 0.03, "H4": 0.14, "H5": 0.06, "H6": 0.14}, "mean_basin_volumes_Å3": {"Cu": 13.8, "C": 9.7, "O": 15.9, "N": 12.4, "H": 5.9, "Cl": 34.5}}, "ground_state": {"method": "r²SCAN+rVV10", "program": "our DFT code", "energy_above_hull_meV_per_atom": 223, "magnetic_order": "ferromagnetic", "kind_of_order_is_decided_in_this_method": false}, "notes_on_the_results": {"notes": ["The remaining notes are on the crystal's structure and ground state.", "Its volume ends 6% smaller than in the measured structure from which it began. The calculation leaves out thermal and zero-point expansion.", "The magnetic order is undecided, since the lowest states are too close to rank with confidence."]}, "run_times": {"this_property": ["Our DFT code, r²SCAN+rVV10 single point with Bader charges (78 atoms, 75 k-points, spin-polarised): 2.3 min on 16 vCPUs (AMD EPYC)."]}}